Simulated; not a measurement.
{"formula": "Rh2Zn2Ge", "space_group": "P4/mbm", "property": "Bader charges", "method": {"name": "r²SCAN, with Bader's analysis of the density", "program": "our DFT code", "known_error": "In our tests on over 100 crystals, our DFT code's and VASP's mean charges of an element differed by 0.01 e in the median, and by about 0.3 e at most, in perchlorates, where our DFT code's match a calculation with all the electrons."}, "notes": ["A Bader charge is not an oxidation state: in a salt it's usually smaller, and in an alloy it also counts how the atoms share the space.", "Our own script averages the atoms' charges, and gives any maximum of the density on a bond between two like atoms of a non-metal or metalloid to those atoms.", "Electrons between the atoms, as in an electride, count as an atom's unless the density has a maximum there."], "values": {"mean_charges_e": {"Rh": -0.61, "Zn": 0.43, "Ge": 0.36}, "mean_basin_volumes_Å3": {"Rh": 17.4, "Zn": 12.6, "Ge": 15.1}}, "structure": {"cell": {"a": 6.237, "c": 3.858}, "sites": [["Rh", "4g", 0.1551, 0.6551, 0], ["Zn", "4h", 0.3527, 0.8527, 0.5], ["Ge", "2a", 0, 0, 0]], "relaxed_in": "r²SCAN", "starting_structure": "a calculated one from the Alexandria database"}, "ground_state": {"method": "r²SCAN", "program": "our DFT code", "energy_above_hull_meV_per_atom": 104, "magnetic_order": "none"}, "run_times": {"this_property": ["Our DFT code, r²SCAN single point with Bader charges (10 atoms, 576 k-points): 53 s on 4 vCPUs (Intel Xeon)."]}}